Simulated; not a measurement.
{"formula": "C10H9ClN2O4", "space_group": "Pc", "property": "spin–orbit splittings at the band edges", "method": {"name": "r²SCAN with spin–orbit coupling", "program": "dft", "known_error": "In our tests on 11 semiconductors with no atom heavier than tellurium, r²SCAN's split-off energies were typically 5% under the measured ones (in Carrier and Wei, arXiv:cond-mat/0403409), while its gaps are usually too narrow, and its spin splittings have had only one test against measurement (Sakano et al., arXiv:1205.3005)."}, "notes": ["The bands, and so the gap, were made self-consistent with spin–orbit coupling, with no atom moved.", "Coordinates of k are in the reciprocal axes of the conventional cell.", "The remaining notes are on the crystal's structure and ground state.", "In a crystal of molecules, the gap in r²SCAN+rVV10 was typically 35 to 45% narrower than by G₀W₀ in our tests."], "structure": {"cell": {"a": 5.899, "b": 12.714, "c": 6.921, "beta": 101.03}, "sites": [["C", "2a", 0, 0.0286, 0], ["C", "2a", 0.051, 0.388, 0.5083], ["C", "2a", 0.1692, 0.0982, 0.9642], ["C", "2a", 0.2065, 0.4465, 0.4278], ["C", "2a", 0.218, 0.1141, 0.4515], ["C", "2a", 0.2286, 0.2291, 0.4393], ["C", "2a", 0.3764, 0.394, 0.351], ["C", "2a", 0.373, 0.0573, 0.9242], ["C", "2a", 0.3872, 0.2851, 0.356], ["C", "2a", 0.4009, 0.0509, 0.4207], ["H", "2a", 0.141, 0.1822, 0.9688], ["H", "2a", 0.1943, 0.4687, 0.9253], ["H", "2a", 0.5003, 0.4385, 0.2867], ["H", "2a", 0.5074, 0.1092, 0.8939], ["H", "2a", 0.5162, 0.2444, 0.2926], ["H", "2a", 0.5609, 0.0852, 0.3955], ["H", "2a", 0.8419, 0.0585, 0.0377], ["H", "2a", 0.9145, 0.4216, 0.5729], ["H", "2a", 0.9525, 0.2407, 0.575], ["O", "2a", 0.4336, 0.3178, 0.8888], ["O", "2a", 0.7296, 0.2387, 0.7515], ["O", "2a", 0.7697, 0.4151, 0.8648], ["O", "2a", 0.7916, 0.2747, 0.0931], ["N", "2a", 0.0208, 0.0753, 0.4918], ["N", "2a", 0.0672, 0.2831, 0.512], ["Cl", "2a", 0.6808, 0.3121, 0.9003]], "relaxed_in": "r²SCAN+rVV10", "starting_structure": "a measured one from the Crystallography Open Database"}, "values": {"r²SCAN_gap_without_the_coupling_eV": 3.05, "r²SCAN_gap_with_the_coupling_eV": 3.05, "valence_top_at": "zone-boundary point k = (0, 0.5, 0)", "conduction_bottom_at": "near k = (0.02, 0.5, −0.25)", "valence_spin_splitting_meV": 0, "valence_spin_splitting_coefficient_α_eV_Å": "under 0.05", "conduction_spin_splitting_meV": 0}, "ground_state": {"method": "r²SCAN+rVV10", "program": "dft", "energy_above_hull_meV_per_atom": 543, "magnetic_order": "none"}, "notes_on_the_results": {"notes": ["Without the coupling, neither edge is a threefold level that lies clear of the other bands, so no split-off energy is given.", "Spins at the valence edge: the band's two branches lie within 1 meV of each other. Near the zone-boundary point k = (0, 0.5, 0) they have no splitting that is linear in k, or one with a coefficient under 0.05 eV Å.", "Spins at the conduction edge: the band's two branches lie within 1 meV of each other. The edge is a valley away from the k-points at which time reversal makes them meet, so it has no linear coefficient."]}, "run_times": {"this_property": ["r²SCAN single point, 2 runs (52 atoms): 20 s (80 k-points) and 21 s (24 k-points) on 16 vCPUs.", "r²SCAN single point with band energies, 3 runs (52 atoms, 24 k-points): from 30 s (bands at 30 k-points) to 60 s (bands at 61 k-points) on 16 vCPUs (Intel Xeon), summing to 2.2 min.", "r²SCAN+SOC single point with band energies (52 atoms, 24 k-points, with a search for the band edges over many further k-points): 2.1 min on 16 vCPUs (Intel Xeon).", "Together these used 81 vCPU-minutes."]}}